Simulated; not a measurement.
{"formula": "Mo3Mn", "space_group": "Pm-3n", "property": "relaxed structure and formation energy", "method": {"name": "r²SCAN", "program": "dft", "known_error": "On magnetic metals in our tests, it missed measured formation enthalpies by 0.08 eV per atom and volumes by 2% on average. Its competing phases and elements may have used any of our builds. Put on one zero, their energies agreed within 0.13 meV per atom in nine of ten, but about one magnetic run in fifty ended in another state."}, "notes": ["A learned potential took the relaxation's first steps, and DFT finished it. No distortion of lower symmetry was looked for, except any that an order of spins or orbitals brings, so the crystal may be unstable against one.", "The hull is built from a list of measured and predicted phases of these elements, in the same method. Most of those were relaxed by a learned potential and then loosely by DFT, which in a few left the potential's cell as it was.", "In our tests the cohesive energies of 22 transition metals missed by 0.4 eV per atom on average, and a compound carries its elements' errors in proportion.", "The states at the Fermi level are averaged over about 0.1 eV.", "The formation energy is relative to bcc Mo and antiferromagnetic δ-Mn (lower in r²SCAN than its usual form).", "Our list of phases has no other structure of this formula, so none was compared.", "r²SCAN can give a metal moments that are too large, or that the real one lacks, and can choose the wrong order."], "structure": {"cell": {"a": 4.932}, "sites": [["Mo", "6c", 0.25, 0, 0.5], ["Mn", "2a", 0, 0, 0]], "relaxed_in": "r²SCAN", "before_relaxation": {"source": "a calculated one from the Alexandria database", "space_group": "Pm-3n", "cell": {"a": 4.91}, "sites": [["Mo", "6c", 0.25, 0, 0.5], ["Mn", "2a", 0, 0, 0]]}}, "values": {"formation_energy_eV_per_atom": 0.064, "energy_above_hull_meV_per_atom": 64, "cohesive_energy_eV_per_atom": 4.97, "band_gap_eV": 0.0, "states_at_fermi_level_per_eV_per_atom": 0.91, "unenhanced_sommerfeld_coefficient_mJ_per_K2_per_mol_of_atoms": 2.15, "density_g_per_cm3": 9.49, "volume_Å3_per_atom": 14.99, "magnetic_order": "antiferromagnetic", "kind_of_order_is_decided_in_this_method": true, "net_moment_μB_per_formula_unit": 0.0, "dimensions_of_bonding": 3, "is_polar": false, "nearest_neighbours_Å": {"Mo–Mo": 2.47, "Mo–Mn": 2.76}, "neighbours": {"Mo": "10 Mo (2 at 2.47 and 8 at 3.02 Å) and 4 Mn at 2.76 Å", "Mn": "12 Mo at 2.76 Å [icosahedron]"}, "lowest_mixture_of_other_formulas": [{"formula": "Mo", "share_of_atoms": 0.75}, {"formula": "Mn", "share_of_atoms": 0.25}], "energy_above_that_mixture_meV_per_atom": 64}, "run_times": {"relaxation_and_ground_state": ["The learned potential PET-OMat, first guess at the structure, which DFT may not use (8 atoms): 10 s on 4 vCPUs (AMD EPYC).", "r²SCAN single point, 7 runs (spin-polarised): from 7 s (8 atoms, 500 k-points, light settings) to 19 s (16 atoms, 6×6×6 k-mesh, light settings) on 4 vCPUs (AMD EPYC), summing to 82 s.", "r²SCAN single point, 4 runs (16 atoms, spin-polarised): from 13 s (216 k-points, light settings) to 30 s (432 k-points) on 16 vCPUs (AMD EPYC), summing to 73 s.", "r²SCAN relaxation, 3 runs (spin-polarised): from 11 s (8 atoms, 500 k-points, 7 steps) to 24 s (16 atoms, 160 k-points, 5 steps) on 16 vCPUs (AMD EPYC), summing to 56 s.", "r²SCAN single point with band energies (16 atoms, 432 k-points, bands at 45 k-points, spin-polarised): 26 s on 16 vCPUs (AMD EPYC).", "Together these used 47 vCPU-minutes."]}}